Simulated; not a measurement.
{"formula": "AgReO4", "space_group": "I4_1/a", "property": "Seebeck coefficient against doping and temperature", "of": {"carriers": "electrons"}, "method": {"name": "Boltzmann equation at a constant relaxation time, on r²SCAN's bands with spin–orbit coupling", "program": "The DFT code and BoltzTraP2 26.3.1", "known_error": "In our only tests with gaps over 1 eV in r²SCAN, on three oxides and TiCoSb, whose gaps reach 2.2 eV, it fell short of all 14 measured coefficients, typically by a third."}, "notes": ["BoltzTraP2 interpolated the bands from 183 k-points that symmetry leaves distinct, and misses further points near the edges by about 1 meV.", "Each mass is that of one parabolic band with as many electrons and the same conductivity or Seebeck coefficient.", "The values without an axis are for grains of all orientations side by side.", "While one sign of carrier conducts, the coefficient depends on how the relaxation time changes with energy, and not on its length. The second set of values has scattering in proportion to the density of states, which in doped crystals missed measurements by more, nearly always falling short, and sometimes had the wrong sign.", "The highest power factor is sought among the dopings of 10¹⁷ to 10²¹ per cm³ that give the coefficient the carriers' own sign, and leave the Fermi level within 0.5 eV of the gap.", "Doping only moves the Fermi level in the static crystal's bands, which is crude at 10²¹ per cm³. Phonon drag and polarons are left out, and whether the crystal can be so doped or so heated isn't calculated.", "The remaining notes are on the crystal's structure and ground state.", "r²SCAN puts Cu's and Ag's filled d levels too high, so such a compound's gap is typically 0.8 to 1.5 eV too narrow, and can close."], "values": {"net_doping_per_cm3": [1e+18, 1e+19, 1e+20, 1e+21], "seebeck_coefficient_microvolt_per_K": {"300 K": [-580, -383, -195, -54], "600 K": [-668, -470, -275, -102], "900 K": [-716, -518, -321, -137]}, "seebeck_coefficient_with_scattering_by_density_of_states_microvolt_per_K": {"300 K": [-519, -323, -143, -36], "600 K": [-617, -419, -227, -71], "900 K": [-669, -471, -276, -99]}, "seebeck_coefficient_by_axis_microvolt_per_K": {"a": {"300 K": [-585, -388, -201, -59], "600 K": [-675, -477, -282, -106], "900 K": [-721, -523, -326, -139]}, "c": {"300 K": [-561, -364, -174, -18], "600 K": [-634, -436, -240, -76], "900 K": [-686, -488, -292, -122]}}, "conductivity_over_relaxation_time_1e18_per_ohm_m_s": {"300 K": [0.022, 0.22, 2.1, 16], "600 K": [0.019, 0.18, 1.8, 15], "900 K": [0.016, 0.16, 1.6, 14]}, "conductivity_over_relaxation_time_by_axis_1e18_per_ohm_m_s": {"a": {"300 K": [0.025, 0.25, 2.5, 21], "600 K": [0.023, 0.23, 2.3, 20], "900 K": [0.021, 0.21, 2.1, 19]}, "c": {"300 K": [0.014, 0.14, 1.3, 5.7], "600 K": [0.0096, 0.095, 0.9, 5.4], "900 K": [0.0072, 0.072, 0.69, 5.1]}}, "fermi_level_above_the_conduction_band_bottom_eV": {"300 K": [-0.11, -0.05, 0.02, 0.16], "600 K": [-0.28, -0.16, -0.03, 0.15], "900 K": [-0.47, -0.29, -0.11, 0.12]}, "conductivity_mass_in_electron_masses": {"300 K": [1.3, 1.3, 1.4, 1.7], "600 K": [1.5, 1.5, 1.6, 1.8], "900 K": [1.7, 1.7, 1.8, 2.0]}, "seebeck_mass_in_electron_masses": {"300 K": [2.0, 2.0, 2.0, 1.8], "600 K": [1.9, 1.9, 1.9, 1.8], "900 K": [1.9, 1.9, 1.9, 1.8]}, "highest_power_factor_over_relaxation_time_1e10_W_per_m_K2_s": {"300 K": 8.5, "600 K": 18, "900 K": 27}, "doping_at_that_power_factor_per_cm3": {"300 K": 2e+20, "600 K": 4e+20, "900 K": 7e+20}, "seebeck_coefficient_at_that_power_factor_microvolt_per_K": {"300 K": -148, "600 K": -162, "900 K": -168}, "gap_of_these_bands_eV": 2.37}, "structure": {"origin_choice": 2, "cell": {"a": 5.366, "c": 11.583}, "sites": [["Ag", "4a", 0, 0.25, 0.125], ["Re", "4b", 0, 0.25, 0.625], ["O", "16f", 0.1361, 0.02, 0.7097]], "relaxed_in": "r²SCAN", "starting_structure": "a measured one from the Crystallography Open Database"}, "ground_state": {"method": "r²SCAN", "program": "dft", "energy_above_hull_meV_per_atom": 0, "magnetic_order": "none"}, "notes_on_the_results": {"notes": ["The bands have a gap of 2.37 eV, against a gap of 2.45 eV without spin–orbit coupling.", "Within 0.3 eV of their bottom, the conduction bands have minima at a point near k = (0, 0, 0.58) (2 valleys). Here k is in the reciprocal axes of the conventional cell. Valleys with a barrier of under 15 meV between them count as one."]}, "run_times": {"this_property": ["r²SCAN+SOC single point with band energies, 3 runs (12 atoms, 75 k-points): from 6 s (bands at 11 k-points) to 25 s (bands at 173 k-points) on 16 vCPUs (Intel Xeon), summing to 41 s.", "BoltzTraP2, band interpolation and Boltzmann transport (12 atoms, 14 bands, 183 irreducible k-points): 11 s on 4 vCPUs (Intel Xeon).", "BoltzTraP2, band interpolation and search for valleys (12 atoms, 14 bands, 183 irreducible k-points): 3 s on 4 vCPUs (Intel Xeon).", "Together these used 12 vCPU-minutes."]}}